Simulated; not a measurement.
{"formula": "RhPd9Pt2", "space_group": "P4/mmm", "property": "magnetic moments under pressure", "method": {"name": "r²SCAN, from cells of slightly less and more volume with the shape and atoms relaxed, at 0 K", "program": "dft", "known_error": "In our tests of r²SCAN on three strongly magnetic metals, the net moment's fall with pressure was within 12% of the measured one in two of them, but three times too small in YFe₂, and in 29 crystals whose d ln m/d ln V was 1 or more, another meta-GGA found no magnetic order in half, and typically differed by a factor of two in the rest."}, "notes": ["The values leave out spin–orbit coupling.", "The remaining notes are on the crystal's structure and ground state.", "The magnetic orders were compared without spin–orbit coupling, which is strong on Rh, and can change which is lowest.", "r²SCAN can give a metal moments that are too large, or that the real one lacks, and can choose the wrong order."], "values": {"log_moment_slope_with_log_volume": 2.92, "hydrostatic_bulk_modulus_GPa": 198}, "structure": {"cell": {"a": 3.906, "c": 11.742}, "sites": [["Rh", "1a", 0, 0, 0], ["Pd", "1c", 0.5, 0.5, 0], ["Pd", "2e", 0, 0.5, 0.5], ["Pd", "2h", 0.5, 0.5, 0.3313], ["Pd", "4i", 0, 0.5, 0.164], ["Pt", "2g", 0, 0, 0.3335]], "relaxed_in": "r²SCAN", "starting_structure": "a calculated one from the Alexandria database"}, "ground_state": {"method": "r²SCAN", "program": "dft", "energy_above_hull_meV_per_atom": 27, "magnetic_order": "ferromagnetic"}, "notes_on_the_results": {"notes": ["With 2% less and more volume (steps of 0.02 in ln V), and the shape and atoms relaxed, in the same magnetic order, the pressure changes by +4.17 and −3.75 GPa, which is a bulk modulus of 198 GPa. Each 1% of volume changes a by 0.33% and c by 0.33%.", "The integral of the spin density's size, which is 0.45 μB per atom, changes by −6.27% when squeezed and by +5.39% when stretched, so d ln m/d ln V is 2.92. The net moment changes by −0.298 and +0.253 μB per formula unit."]}, "run_times": {"this_property": ["r²SCAN relaxation in a fixed cell, 5 runs (12 atoms, 486 k-points, spin-polarised): from 23 s (1 step) to 57 s (3 steps) on 16 vCPUs (Intel Xeon), summing to 3.0 min."]}}